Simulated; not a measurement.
{"formula": "Rh3SnB", "space_group": "I4/mcm", "property": "orbital make-up of the electronic states", "method": {"name": "r²SCAN, with Löwdin's projections of the states", "program": "our DFT code", "known_error": "In our tests on 61 crystals, our DFT code and VASP agreed within 0.05 eV on a centre and 1 point on a share nine times in ten, but another choice of orbitals often changes a share by 10 to 60% of itself, and typically moves a centre by 0.1 eV, or by 0.3 for an early metal's d and 0.7 for a metal's p."}, "notes": ["Our DFT code projects the states on free atoms' orbitals, made orthogonal by Löwdin's method, and our own script averages over energy, so counts and shares are approximate.", "A shell's centre is the mean energy of the middle 80% of its filled states, over all its element's atoms, and its marks are the means around their 10% and 90% points. Its count includes its share of the bonds, so a formally empty shell has one too.", "Energies are from the Fermi level, and states are counted down to −12 eV, or −17 for Sn 5s, Sn 5p and B 2p. A shell may have gaps between its marks, so its centre is a mean and needn't be a level. Weight in a distant band can pull a mark far out, and the centre too.", "Densities of states are of both spins, and are converged to about 5%, except beside narrow peaks and in dips. Those at the Fermi level are averaged over about 0.1 eV, so beside a steep edge they take in its tail.", "The rest of the states lies in shells that aren't named, such as most elements' outer s, or in no orbital, as between the atoms. Most metals' empty p shells aren't projected on, so their neighbours' counts and shares take in part of that weight.", "These states are calculated without spin–orbit coupling, which would split Sn 5p."], "values": {"filled_shells": {"Rh 4d": {"electrons_per_atom": 8.3, "centre_eV": -2.84, "lower_mark_eV": -5.6, "upper_mark_eV": -0.8}, "Sn 5s": {"electrons_per_atom": 1.3, "centre_eV": -8.46, "lower_mark_eV": -9.5, "upper_mark_eV": -4.6}, "Sn 5p": {"electrons_per_atom": 2.4, "centre_eV": -4.18, "lower_mark_eV": -6.2, "upper_mark_eV": -2.2}, "B 2p": {"electrons_per_atom": 2.3, "centre_eV": -4.88, "lower_mark_eV": -6.8, "upper_mark_eV": -2.4}}, "states_at_the_fermi_level_per_eV_per_atom": 0.27, "mean_states_per_eV_per_atom_in_ranges_from_the_fermi_level": {"−1.5 to 0 eV": 0.8, "−0.3 to 0 eV": 0.58, "0 to 0.3 eV": 0.25, "0 to 1.5 eV": 0.34}, "shares_at_the_fermi_level_percent": {"Rh 4d": 87, "Sn 5p": 5, "B 2p": 3, "Sn 5s": 1, "the rest": 4}, "states_at_the_fermi_level_per_eV_per_atom_of_its_element": {"Rh 4d": 0.39, "Sn 5s": 0.02, "Sn 5p": 0.067, "B 2p": 0.047}}, "structure": {"cell": {"a": 5.73, "c": 8.48}, "sites": [["Rh", "4a", 0, 0, 0.25], ["Rh", "8h", 0.193, 0.693, 0], ["Sn", "4b", 0, 0.5, 0.25], ["B", "4c", 0, 0, 0]], "relaxed_in": "r²SCAN", "starting_structure": "a calculated one from the Alexandria database"}, "ground_state": {"method": "r²SCAN", "program": "our DFT code", "energy_above_hull_meV_per_atom": 0, "magnetic_order": "none"}, "notes_on_the_results": {"notes": ["Within 1.5 eV of the Fermi level the density of states, per eV and atom and averaged over about 0.1 eV, is highest (1.84) at the lower end of that range. Within 1.5 eV of the Fermi level it is lowest (0.23) at +0.05 eV."]}, "run_times": {"this_property": ["Our DFT code, r²SCAN single point with density of states (10 atoms, 9×9×9 k-mesh, 16×16×16 k-mesh for the density of states): 20 s on 16 vCPUs (AMD EPYC)."]}}